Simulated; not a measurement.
{"formula": "Hf6IrBi2", "space_group": "P-62m", "property": "Mössbauer parameters", "of": {"nucleus": "193Ir"}, "method": {"name": "r²SCAN", "program": "dft", "known_error": "These runs use's own PAW data, which differ from the ground state's."}, "notes": ["Spin–orbit coupling is left out, which can move the gradients at and beside Hf, Ir and Bi. In our tests it moved some heavy elements' by next to nothing, and Bi's in Bi₂Se₃ by over half."], "structure": {"cell": {"a": 7.893, "c": 3.648}, "sites": [["Hf", "3f", 0.3936, 0, 0], ["Hf", "3g", 0.7546, 0, 0.5], ["Ir", "1a", 0, 0, 0], ["Bi", "2d", "1/3", "2/3", 0.5]], "relaxed_in": "r²SCAN", "starting_structure": "a calculated one from the Open Quantum Materials Database"}, "values": {"sites": {"Ir": {"isomer_shift_mm_per_s": 2.48, "quadrupole_splitting_mm_per_s": 5.68, "Vzz_1e21_V_per_m2": 36.8, "asymmetry": 0, "Vzz_axis": "along c"}}}, "ground_state": {"method": "r²SCAN", "program": "dft", "energy_above_hull_meV_per_atom": 0, "magnetic_order": "none"}, "notes_on_the_results": {"notes": ["The parameters are for atoms at rest. Velocities are for the γ ray of 73 keV. The splitting has the sign of eQVzz, for the ground level's tabulated quadrupole moment Q of +751 mb (Stone, IAEA, INDC(NDS)-0833, 2021).", "By Löwdin's projections in the DFT code, Ir's d orbitals hold 7.89 electrons, and dxy + dx²−y² − (dxz + dyz)/2 − dz² is +0.03, with z along the axis of Vzz. These counts move charge from anions to cations, so they compare only between sites with like neighbours, and to about 0.03 electron. A positive imbalance makes Vzz more positive, but uneven p orbitals, which aren't counted, often outweigh it.", "The isomer shift is against Ir metal, from the density at the nucleus by a straight line that is fitted to the measured shifts of 7 sites. So few sites make the known error itself unsure, and five of them are complex ions, which we calculated in salts of our own choice."]}, "run_times": {"this_property": ["r²SCAN single point with electric field gradients (9 atoms, 2,662 k-points): 3.1 min on 4 vCPUs (Intel Xeon).", "r²SCAN single point with electric field gradients on a coarser k-mesh as a check (9 atoms, 1,088 k-points): 58 s on 4 vCPUs (Intel Xeon).", "r²SCAN single point (9 atoms, 686 k-points): 62 s on 4 vCPUs (AMD EPYC).", "Together these used 21 vCPU-minutes."]}}